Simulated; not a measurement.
{"title": "Dissociative adsorption, on bare Rh(111): Ta(NMe₂)₅ dissociates at its bond to NMe₂", "sort": "dissociative adsorption", "process": "Steps of this sort occur in chemical vapour and atomic layer deposition. These molecules and this surface are one of many combinations that were calculated for comparison, and need not be a working process.", "equation": "Ta(NMe₂)₅ → Ta(NMe₂)₄* + NMe₂*", "notation": "A star marks what is bound to the surface. NMe₂ is dimethylamido.", "surface": "bare Rh(111)", "molecules": ["Ta(NMe₂)₅, pentakis(dimethylamido)tantalum (PDMAT)"], "series": [{"series": "on several surfaces: Ta(NMe₂)₅ dissociates at its bond to NMe₂", "what_changes": "the surface", "here": "bare Rh(111)"}, {"series": "on bare Rh(111): TaL₅ dissociates at its bond to L", "what_changes": "the ligand L", "here": "NMe₂"}], "method": {"slab": "The slab was cut from the bulk crystal, with 4 atomic layers. The lowest 2 are held at the bulk's places. The cell has r²SCAN+rVV10's own lattice constants. For this record DFT relaxed all but the 32 held atoms of the slab's 64 (Rh₆₄), in a periodic cell of 10.71 by 10.71 Å at 120° (0.99 nm²) that is 27.5 Å high.", "dft": "Plane-wave PAW DFT in our DFT code, with a cutoff of 510 eV (around which the plane waves fade out), a 3×3 mesh of k-points centred on Γ, Gaussian smearing of 0.2 eV and a dipole correction. Each gas is one molecule in a box, at the same cutoff. Structures were converged on r²SCAN+rVV10's own forces, to 0.03 eV/Å unless a doubt says otherwise, by our optimiser, in which a learned potential only chooses the next point. Each energy is then a single point with a search for lower electronic states, magnetic ones included. That search keeps the metal's magnetic order. The values in rev-vdW-DF2 and RPBE are such single points on r²SCAN+rVV10's structures, and not those methods' own minima or saddles. RPBE has no dispersion term, so can put a state that dispersion binds, as it does a large adsorbed molecule, far too high.", "search": "Paths were searched with the potential PET-MAD (PET-MAD-S 1.6, learned from r²SCAN without spin), with D3(BJ) added. From 6 choices of reacting atoms it relaxed 336 poses with the bonds half made, tried to climb from 48 of them to saddles, and drove the bonds from 30 other starts, and found 19 paths, repeats included. The choices were of these sorts: over one Rh atom; with the molecule's Ta brought to a Rh atom bonded to nine Rh, and its N to a Rh atom bonded to nine Rh; with only the ligand brought to a Rh atom bonded to nine Rh. A second learned potential made 177 further searches for saddles and relaxed 200 poses of the adsorbed gas. 5 of the lowest paths were then tried in DFT. The record gives one that runs downhill from the gas if there is one, and otherwise the lowest, preferring those without side reactions. Each saddle has a negative curvature in DFT, and was followed down on both sides. A lower path, or another reaction altogether, may exist. Any barrier between the gas and the path's start wasn't searched for in DFT.", "zero_point_terms": "They are harmonic, from the vibrations of 16 atoms at and around the reacting bonds, with all the others held. Each is for r²SCAN+rVV10's own states, and needn't suit a method whose value is between others. None is given for a value whose free molecule isn't wholly among those atoms.", "warnings": "The optimiser's points go through the program's interface for dynamics, which can warn of a trajectory's energy whenever the search jumps to an unrelated structure. A real change of electronic state at a given structure shows against its single point, and is then listed as a doubt."}, "known_errors": ["This sort of step missed our check against measurements. Against 10 barriers from the gas to the dissociation of H₂, CH₄ and NH₃ on elemental metals, derived from experiments, r²SCAN+rVV10 was off by 0.34 eV on average (55% of their mean size), and too low in 9. Of 24 differences over 0.3 eV between those cases, r²SCAN+rVV10 had the right sign in 24, and was off by 0.26 eV (35%) on average. Most of the references are for a rigid face, where ours relaxes. That of H₂ on Ru is on the way in from the gas, where ours is a later saddle. No precursor was checked.", "In 97 random steps of this kind, searched with one potential, a second search with twice the tries found a path more than 0.1 eV lower, or one with no barrier, in 16, where barriers averaged 0.9 eV. Three slower ones hadn't ended, and neither search can find a mechanism that wasn't among its routes.", "On our structures, mostly of non-metals, VASP's single points repeated 133 of r²SCAN+rVV10's barriers to 0.008 eV on average (1% of their mean size), and 159 reaction energies to 0.012 eV (1%). A finer k-mesh moved such values by under 0.01 eV on average (under 1%), and by 0.17 eV at most.", "Energies are electronic ones, extrapolated to no smearing, with no zero-point, thermal or entropy terms and no spin–orbit coupling. They hold for this slab and coverage, and the slab's size wasn't varied for this case."], "doubts": ["Some of these results are doubtful; see the notes after them."], "reacting_bonds": {"site_and_mechanism": "with the molecule's Ta brought to a Rh atom bonded to nine Rh, and its N to a Rh atom bonded to nine Rh", "bonds_to_break": ["Ta65–N76"], "pairs_that_the_search_drew_together": ["Ta65–Rh55", "N76–Rh56"]}, "outcome": "One saddle was found on the path.", "values": [{"quantity": "barrier", "definition": "The energy of the saddle less that of the path's start.", "eV": {"r²SCAN+rVV10": 0.08, "rev-vdW-DF2": 0.08, "RPBE": 0.05}, "agreement": "The slab's 2 methods with dispersion span 0.00 eV.", "zero_point_term_to_add_eV": {"r²SCAN+rVV10": -0.03}}, {"quantity": "saddle's energy from the gas", "definition": "The energy of the saddle less that of the reactants apart. It's negative where the saddle lies below the gas's level.", "eV": {"r²SCAN+rVV10": -2.34, "rev-vdW-DF2": -1.59, "RPBE": 2.48}, "agreement": "The slab's 2 methods with dispersion agree on the sign, and span 0.75 eV, or 32% of r²SCAN+rVV10's value. RPBE, without dispersion, has the opposite sign to r²SCAN+rVV10."}, {"quantity": "reverse barrier", "definition": "The energy of the saddle less that of the path's end.", "eV": {"r²SCAN+rVV10": 0.04, "rev-vdW-DF2": 0.03, "RPBE": 0.05}, "agreement": "The slab's 2 methods with dispersion span 0.01 eV.", "zero_point_term_to_add_eV": {"r²SCAN+rVV10": 0.02}}, {"quantity": "largest rise", "definition": "Each method's own largest rise from one state to a later one, between the reactants and the products, among the states that it calculated. In r²SCAN+rVV10 it's from the path's start to the saddle.", "eV": {"r²SCAN+rVV10": 0.08, "rev-vdW-DF2": 0.08, "RPBE": 2.48}, "agreement": "The slab's 2 methods with dispersion span 0.00 eV.", "zero_point_term_to_add_eV": {"r²SCAN+rVV10": -0.03}}, {"quantity": "adsorption energy", "definition": "The energy of the path's start less that of the reactants apart. It's negative where the gas binds, before it reacts. Only places near the reacting sites were searched.", "eV": {"r²SCAN+rVV10": -2.42, "rev-vdW-DF2": -1.67, "RPBE": 2.43}, "agreement": "The slab's 2 methods with dispersion agree on the sign, and span 0.75 eV, or 31% of r²SCAN+rVV10's value. RPBE, without dispersion, has the opposite sign to r²SCAN+rVV10."}, {"quantity": "reaction energy", "definition": "The energy of the path's end less that of the reactants apart. It's negative where the step releases energy. The product is the minimum in which this path ends, and may not be the lowest.", "eV": {"r²SCAN+rVV10": -2.38, "rev-vdW-DF2": -1.62, "RPBE": 2.43}, "agreement": "The slab's 2 methods with dispersion agree on the sign, and span 0.76 eV, or 32% of r²SCAN+rVV10's value. RPBE, without dispersion, has the opposite sign to r²SCAN+rVV10."}, {"quantity": "reaction energy to the lowest product found", "definition": "The same equation's energy, to the lowest product of a separate search over sites and conformers, which a learned potential proposed and DFT relaxed. No path to that product was calculated. This case's series take this value. Its route or site, before it relaxed: with only the ligand brought to a Rh atom bonded to nine Rh. In it Ta65 is bonded to N103, N76, N94, N85, Rh62, Rh63 and Rh58; N67 is bonded to C66, C68, Rh55 and Rh60.", "eV": {"r²SCAN+rVV10": -3.53, "rev-vdW-DF2": -2.69, "RPBE": 1.58}, "agreement": "The slab's 2 methods with dispersion agree on the sign, and span 0.84 eV, or 24% of r²SCAN+rVV10's value. RPBE, without dispersion, has the opposite sign to r²SCAN+rVV10."}], "notes": ["No rate is given, since the barrier or the vibrations that were calculated don't support one.", "In rev-vdW-DF2 the atoms' moments differ much from r²SCAN+rVV10's in the surface before the step, the path's start, the saddle and the path's end.", "In RPBE the atoms' moments differ much from r²SCAN+rVV10's in the surface before the step, the path's start, the saddle and the path's end."], "states": {"about": "All of these are r²SCAN+rVV10's, unless a key names another method. An atom's number is its place in the cell, and a bonded neighbour is any atom within about 1.3 times the sum of the covalent radii, which at a saddle can be a mere contact. Energies count from the surface before the step, with any arriving gas far away. An imaginary wavenumber is from DFT's curvature along a direction that the optimiser's model gave, so its size is a lower limit. Atoms' moments are Hirshfeld's. Where a molecule has no bound empty level, its LUMO is a state of its box. A d band's centre is taken from 10 eV below the Fermi level to 5 eV above. The dipole is the whole cell's, and is positive where its positive end is on top.", "in_order": [{"state": "the surface before the step", "is": "a minimum", "bonded_neighbours_Å": {"Rh55": "9 Rh at 2.66 to 2.68", "Rh56": "9 Rh at 2.66 to 2.68"}, "bader_charges_e": {"Rh55": -0.05, "Rh56": -0.05}, "moments_muB": {"cell": 0.5, "Rh55": -0.46, "Rh56": -0.46}, "work_function_eV": 5.22, "d_band_centres_from_the_fermi_level_eV": {"Rh55": -1.95, "Rh56": -1.95}, "cell's_moment_by_method_muB": {"r²SCAN+rVV10": 0.5, "rev-vdW-DF2": 0.0, "RPBE": 0.0}, "dipole_e_Å": 0.01}, {"state": "the arriving gas", "is": "a molecule of TaC₁₀H₃₀N₅", "lengths_Å": {"Ta65–N76": 2.04}, "bonded_neighbours_Å": {"Ta65": "N94 1.98, N67 2.03, N103 2.03, N76 2.04, N85 2.04", "N76": "C77 1.45, C75 1.45, Ta65 2.04"}, "bader_charges_e": {"Ta65": 2.64, "N76": -1.21}, "homo_lumo_gap_eV": {"r²SCAN+rVV10": 3.62}}, {"state": "the path's start", "is": "a minimum", "energy_eV": -2.42, "lengths_Å": {"Ta65–N76": 2.36, "Ta65–Rh55": 2.69, "N76–Rh56": 2.12}, "bonded_neighbours_Å": {"Rh55": "9 Rh at 2.66 to 2.75, Ta65 2.69", "Rh56": "N76 2.12, 9 Rh at 2.66 to 2.79, Ta65 3.33", "Ta65": "N103 2.07, N94 2.07, N67 2.24, N85 2.27, N76 2.36, Rh55 2.69, Rh60 2.76, Rh59 3.21, Rh56 3.33", "N76": "C77 1.47, C75 1.47, Rh56 2.12, Ta65 2.36"}, "bader_charges_e": {"Rh55": -0.28, "Rh56": 0.15, "Ta65": 2.42, "N76": -1.09, "sum over the atoms from the gas": 0.09}, "moments_muB": {"cell": 2.2, "Rh55": -0.12, "Rh56": -0.11, "Ta65": 0.02, "N76": 0.0}, "work_function_eV": 3.3, "dipole_e_Å": 1.05, "other_bonds_since_the_reactants": "Rh56–Ta65, Rh59–Ta65, Rh59–N85, Rh60–Ta65, Rh60–N67, Rh64–C68 and Rh64–H72 formed"}, {"state": "the saddle", "is": "a saddle", "energy_eV": -2.34, "lengths_Å": {"Ta65–N76": 2.93, "Ta65–Rh55": 2.65, "N76–Rh56": 2.07}, "imaginary_wavenumber_per_cm": 30, "bonded_neighbours_Å": {"Rh55": "Ta65 2.65, 9 Rh at 2.66 to 2.73", "Rh56": "N76 2.07, 9 Rh at 2.66 to 2.82", "Ta65": "N103 2.06, N94 2.06, N85 2.15, N67 2.26, Rh55 2.65, Rh60 2.78, Rh59 2.93", "N76": "C77 1.45, C75 1.47, Rh56 2.07"}, "bader_charges_e": {"Rh55": -0.28, "Rh56": 0.17, "Ta65": 2.35, "N76": -1.02, "sum over the atoms from the gas": 0.06}, "moments_muB": {"cell": 2.08, "Rh55": -0.12, "Rh56": -0.12, "Ta65": 0.02, "N76": 0.0}, "work_function_eV": 3.37, "dipole_e_Å": 1.02, "other_bonds_since_the_reactants": "Rh59–Ta65, Rh59–N85, Rh60–Ta65 and Rh60–N67 formed"}, {"state": "the path's end", "is": "a minimum", "energy_eV": -2.38, "lengths_Å": {"Ta65–N76": 3.53, "Ta65–Rh55": 2.62, "N76–Rh56": 2.03}, "bonded_neighbours_Å": {"Rh55": "Ta65 2.62, 9 Rh at 2.67 to 2.74", "Rh56": "N76 2.03, 9 Rh at 2.64 to 2.87", "Ta65": "N94 2.06, N103 2.06, N85 2.11, N67 2.27, Rh55 2.62, Rh59 2.78, Rh60 2.80", "N76": "C77 1.44, C75 1.45, Rh56 2.03"}, "bader_charges_e": {"Rh55": -0.28, "Rh56": 0.19, "Ta65": 2.3, "N76": -0.99, "sum over the atoms from the gas": 0.05}, "moments_muB": {"cell": 2.0, "Rh55": -0.12, "Rh56": -0.15, "Ta65": 0.03, "N76": -0.02}, "work_function_eV": 3.35, "dipole_e_Å": 1.02, "other_bonds_since_the_reactants": "Rh59–Ta65, Rh59–N85, Rh60–Ta65 and Rh60–N67 formed"}]}, "structures": {"about": "Positions in Å of the reacting groups and the atoms that hold them, with the vacuum along +z. The slab is periodic in its plane, so two bonded atoms may be printed a cell apart. The minima and saddles are r²SCAN+rVV10's.", "the path's start": "Rh55 5.34 1.54 12.58; Rh56 4.00 3.84 12.69; Rh59 8.02 1.51 12.77; Rh60 6.71 3.91 12.80; Rh64 9.39 3.87 12.47; Ta65 5.95 2.47 15.02; C66 6.85 5.47 15.46; N67 7.32 4.22 14.82; C68 8.77 4.36 14.85; H69 6.93 6.32 14.76; H70 5.83 5.37 15.80; H71 7.48 5.69 16.33; H72 9.30 3.51 14.35; H73 9.17 4.35 15.88; H74 9.09 5.34 14.44; C75 3.61 4.95 15.36; N76 3.90 3.61 14.80; C77 2.73 2.80 15.15; H78 2.58 5.25 15.09; H79 4.27 5.70 14.95; H80 3.69 4.94 16.45; H81 2.76 1.81 14.69; H82 1.80 3.29 14.81; H83 2.65 2.65 16.23; C84 7.53 -0.27 15.06; N85 7.80 1.16 14.91; C86 9.03 1.34 15.70; H87 6.61 -0.59 14.54; H88 7.38 -0.53 16.12; H89 8.39 -0.87 14.70; H90 8.85 1.00 16.73; H91 9.37 2.36 15.75; H92 9.84 0.73 15.27; C93 4.89 3.14 17.93; N94 6.00 3.11 17.00; C95 7.19 3.48 17.74; H96 3.99 2.74 17.49; H97 4.69 4.17 18.26; H98 5.12 2.57 18.84; H99 7.36 2.76 18.55; H100 8.07 3.48 17.11; H101 7.09 4.47 18.21; C102 5.36 0.34 17.23; N103 5.03 0.83 15.89; C104 4.12 -0.15 15.35; H105 6.20 0.88 17.67; H106 4.49 0.42 17.90; H107 5.61 -0.73 17.19; H108 4.59 -1.15 15.25; H109 3.24 -0.27 16.00; H110 3.74 0.15 14.36", "the saddle": "Rh55 5.34 1.56 12.58; Rh56 3.96 3.85 12.72; Rh59 8.04 1.52 12.78; Rh60 6.71 3.91 12.78; Rh64 9.39 3.87 12.46; Ta65 6.25 2.27 14.97; C66 6.32 5.32 15.41; N67 7.19 4.32 14.79; C68 8.53 4.86 14.97; H69 6.26 6.23 14.78; H70 5.33 4.92 15.57; H71 6.72 5.63 16.39; H72 9.33 4.28 14.47; H73 8.80 4.93 16.03; H74 8.58 5.90 14.58; C75 3.15 4.87 15.35; N76 3.66 3.63 14.76; C77 2.67 2.63 15.09; H78 2.10 5.04 15.03; H79 3.72 5.74 15.04; H80 3.16 4.81 16.45; H81 2.92 1.64 14.66; H82 1.66 2.91 14.72; H83 2.57 2.49 16.17; C84 8.12 -0.22 15.22; N85 8.12 1.22 14.92; C86 9.36 1.72 15.53; H87 7.24 -0.72 14.82; H88 8.15 -0.38 16.31; H89 9.02 -0.69 14.79; H90 9.35 1.49 16.61; H91 9.48 2.78 15.40; H92 10.22 1.21 15.07; C93 4.96 2.88 17.77; N94 6.13 2.90 16.93; C95 7.25 3.39 17.71; H96 4.14 2.37 17.29; H97 4.64 3.91 18.01; H98 5.16 2.39 18.74; H99 7.44 2.73 18.57; H100 8.16 3.43 17.13; H101 7.06 4.39 18.13; C102 5.70 0.10 17.12; N103 5.35 0.61 15.79; C104 4.42 -0.37 15.26; H105 6.48 0.69 17.58; H106 4.82 0.10 17.78; H107 6.03 -0.94 17.04; H108 4.90 -1.33 15.05; H109 3.60 -0.56 15.98; H110 3.93 0.01 14.34", "the path's end": "Rh55 5.34 1.57 12.60; Rh56 3.92 3.89 12.77; Rh59 8.07 1.50 12.77; Rh60 6.71 3.90 12.77; Rh64 9.39 3.87 12.46; Ta65 6.42 2.12 14.92; C66 6.17 5.20 15.40; N67 7.14 4.27 14.79; C68 8.44 4.91 15.00; H69 6.11 6.13 14.80; H70 5.20 4.73 15.46; H71 6.50 5.48 16.41; H72 9.28 4.39 14.52; H73 8.66 5.01 16.07; H74 8.43 5.96 14.60; C75 2.97 5.22 15.24; N76 3.39 3.93 14.73; C77 2.42 2.96 15.16; H78 1.95 5.49 14.88; H79 3.65 6.01 14.94; H80 2.92 5.20 16.35; H81 2.71 1.94 14.87; H82 1.41 3.15 14.73; H83 2.29 2.98 16.26; C84 8.38 -0.29 15.20; N85 8.28 1.14 14.90; C86 9.47 1.75 15.51; H87 7.51 -0.84 14.84; H88 8.49 -0.45 16.28; H89 9.30 -0.70 14.73; H90 9.49 1.52 16.59; H91 9.51 2.82 15.37; H92 10.38 1.31 15.05; C93 4.89 2.65 17.60; N94 6.13 2.73 16.86; C95 7.15 3.30 17.71; H96 4.15 2.07 17.05; H97 4.47 3.66 17.77; H98 5.04 2.20 18.59; H99 7.33 2.65 18.58; H100 8.10 3.40 17.18; H101 6.88 4.29 18.11; C102 5.86 -0.10 16.96; N103 5.47 0.46 15.67; C104 4.39 -0.37 15.20; H105 6.69 0.45 17.41; H106 5.02 -0.09 17.67; H107 6.16 -1.15 16.84; H108 4.72 -1.39 14.93; H109 3.61 -0.49 15.97; H110 3.88 0.10 14.34"}, "notes_on_the_results": {"doubts": ["In r²SCAN+rVV10 this slab is slightly lower with weak magnetic moments, which are probably an artefact of the functional.", "In the saddle the molecule comes within 2.7 Å of its periodic image, so the values are those of a crowded layer."]}, "run_times": ["search for the step's paths with the learned potential PET-MAD and D3(BJ), 2 runs (110 atoms): 8,279 to 12,344 s each on 16 vCPUs (AMD EPYC).", "first guesses at the step's saddles with the learned potential PET-MAD and D3(BJ), 2 runs (110 atoms): 581 to 962 s each on 16 vCPUs (AMD EPYC).", "searches for saddles and their ends with a learned potential, and not DFT, 6 runs (110 atoms): 32 to 1,049 s each on one shared H100.", "turning groups about their bonds, with no energies, 2 runs: 3 to 6 s each on 4 vCPUs (AMD EPYC).", "relaxations with a learned potential, and not DFT, 3 runs (110 atoms): 30 to 76 s each on one shared H100.", "checks of the proposed structures with the learned potential PET-MAD and D3(BJ), 3 runs (110 atoms): 32 to 234 s each on 8 vCPUs (AMD EPYC, Intel Xeon).", "r²SCAN+rVV10 relaxation in our DFT code, with the learned potential PET-MAD choosing the steps (64 atoms): 392 s on 16 vCPUs (Intel Xeon).", "r²SCAN+rVV10 single point in our DFT code, with a search for lower electronic states (64 atoms): 4,854 s on 16 vCPUs (Intel Xeon).", "r²SCAN+rVV10 relaxation in our DFT code, with the learned potential PET-MAD choosing the steps, 12 runs (64 to 110 atoms): 256 to 2,357 s each on 32 vCPUs (AMD EPYC, Intel Xeon).", "r²SCAN+rVV10 single point in our DFT code, with a search for lower electronic states, 15 runs (64 to 110 atoms): 294 to 1,132 s each on 32 vCPUs (AMD EPYC, AMD EPYC 9755, Intel Xeon).", "r²SCAN+rVV10 relaxation of a molecule in our DFT code, with the learned potential PET-MAD choosing the steps (46 atoms): 51 s on 16 vCPUs (AMD EPYC).", "r²SCAN+rVV10 single point of a molecule in our DFT code, with a search for lower electronic states (46 atoms): 48 s on 16 vCPUs (AMD EPYC).", "r²SCAN+rVV10 search for saddles and their ends in our DFT code, with the learned potential PET-MAD choosing the steps, 2 runs (110 atoms): 4,322 to 54,018 s each on 32 vCPUs (AMD EPYC, Intel Xeon).", "search for the lowest product with the learned potential PET-MAD and D3(BJ) (110 atoms): 807 s on 16 vCPUs (AMD EPYC).", "rev-vdW-DF2 single point of a molecule in our DFT code, with a search for lower electronic states (46 atoms): 58 s on 16 vCPUs (Intel Xeon).", "RPBE single point of a molecule in our DFT code, with a search for lower electronic states (46 atoms): 44 s on 16 vCPUs (Intel Xeon).", "rev-vdW-DF2 single point in our DFT code, with a search for lower electronic states, 4 runs (64 to 110 atoms): 163 to 244 s each on 32 vCPUs (AMD EPYC, Intel Xeon).", "RPBE single point in our DFT code, with a search for lower electronic states, 4 runs (64 to 110 atoms): 177 to 433 s each on 32 vCPUs (AMD EPYC, AMD EPYC 9755, Intel Xeon).", "r²SCAN+rVV10 force constants by finite differences in our DFT code, 6 runs (64 to 110 atoms): 461 to 6,876 s each on 32 vCPUs (AMD EPYC, Intel Xeon).", "r²SCAN+rVV10 force constants by finite differences in our DFT code, 2 runs (46 atoms): 783 to 1,172 s each on 16 vCPUs (AMD EPYC, Intel Xeon).", "rev-vdW-DF2 single points on 3 structures in our DFT code, with a search for lower electronic states (110 atoms): 508 s on 32 vCPUs (AMD EPYC).", "RPBE single points on 3 structures in our DFT code, with a search for lower electronic states (110 atoms): 878 s on 32 vCPUs (AMD EPYC)."]}